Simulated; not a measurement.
{"formula": "MgS", "space_group": "Fm-3m", "property": "relaxed structure and ground state", "method": {"name": "vdW-DF3-opt2", "program": "VASP 6.6.1", "in_general": "The crystal is relaxed with density functional theory in VASP, a plane-wave PAW code, using vdW-DF3-opt2, a nonlocal van der Waals functional, with spin. DFT starts from a learned potential's guess (PET-MAD or PET-OMat) where that lies near the starting structure, and from the starting structure too where the guess goes far. A few collinear magnetic orders are tried wherever a moment survives, and the relaxation keeps the starting symmetry unless such an order lowers it. All this is at 0 K, for perfectly ordered crystals, without zero-point energy, spin–orbit coupling or a Hubbard U. VASP gives the energies, forces and stresses, and our own optimiser moves the atoms and the cell, with the stress corrected for the finite cutoff."}, "structure": {"cell": {"a": 5.198}, "sites": [["Mg", "4a", 0, 0, 0], ["S", "4b", 0.5, 0.5, 0.5]], "relaxed_in": "vdW-DF3-opt2", "starting_structure": "a measured one from the Crystallography Open Database", "before_relaxation": {"space_group": "Fm-3m", "cell": {"a": 5.203}, "sites": [["Mg", "4a", 0, 0, 0], ["S", "4b", 0.5, 0.5, 0.5]]}}, "values": {"volume_Å3_per_atom": 17.55, "density_g_per_cm3": 2.67, "formation_energy_eV_per_atom": -1.558, "band_gap_eV": 2.73, "least_direct_gap_eV": 3.72, "magnetic_order": "none"}, "measured": ["Measured at an unlisted temperature: a = 5.203 Å (Wyckoff, Crystal Structures, volume 1, 1963; COD 9008672). The relaxed volume is 0.3% smaller."], "notes_on_the_results": {"notes": ["Relaxed MgS: space group Fm-3m, 2 atoms in the primitive cell, 17.55 Å³ per atom, 2.67 g/cm³", "Neighbours: Mg has 6 S at 2.60 Å [MgS₆ octahedron]. S has 6 Mg at 2.60 Å. The shortest Mg–Mg distance is 3.68 Å.", "Formation energy: −1.558 eV per atom, from hcp Mg (space group P6_3/mmc) and orthorhombic S₈ (space group Fddd).", "Magnetism: no moments survive from a start with parallel spins.", "Band gap (vdW-DF3-opt2): 2.73 eV, indirect, from Γ to X. The least direct gap is 3.72 eV, at Γ."]}, "run_times": {"this_calculation": ["VASP, vdW-DF3-opt2 single point, 2 runs (2 atoms): 10 s (8×8×8 k-mesh) and 12 s (5×5×5 k-mesh, spin-polarised, light settings) on 16 vCPUs.", "The learned potential PET-OMat, finite-difference Hessian to precondition DFT's relaxation (2 atoms): 12 s on 4 vCPUs (AMD EPYC).", "VASP, vdW-DF3-opt2 relaxation (2 atoms, 5×5×5 k-mesh, 2 steps): 10 s on 16 vCPUs (AMD EPYC).", "VASP, vdW-DF3-opt2 single point with band energies (2 atoms, 6×6×6 k-mesh, bands at 114 k-points): 23 s on 16 vCPUs (Intel Xeon).", "Together these used 15 vCPU-minutes."]}}